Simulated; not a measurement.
{"formula": "MnF4", "space_group": "P2_1/c", "property": "band gap", "method": {"name": "HSE06, without phonons or spin–orbit coupling", "program": "dft", "known_error": "In our tests on 44 magnetic insulators of 3d metals, HSE06 missed the measured gap, mostly an edge of absorption, by 0.7 eV on average, and was usually too wide."}, "notes": ["Whether the gap is direct is judged in the zone of the magnetic cell, which is twice as large as the crystal's primitive cell and folds its bands.", "Excitations within a partly filled d shell can absorb light far below this gap.", "The remaining notes are on the crystal's structure and ground state.", "r²SCAN+U+rVV10 can choose the wrong magnetic order, or give one to a crystal that really has none."], "caution": "The crystal's structure or ground state is in some doubt; see the notes after the results.", "values": {"band_gap_eV": 4.48, "gap_type": "indirect, but nearly direct", "least_direct_gap_eV": 4.5, "sizes_of_the_largest_moments_within_atomic_spheres_μB": {"Mn": 2.4}}, "structure": {"cell": {"a": 5.308, "b": 4.704, "c": 9.39, "beta": 93.54}, "sites": [["Mn", "4e", 0.1422, 0.0254, 0.3706], ["F", "4e", 0.0613, 0.207, 0.2003], ["F", "4e", 0.163, 0.6566, 0.0463], ["F", "4e", 0.2988, 0.1838, 0.9391], ["F", "4e", 0.402, 0.6344, 0.8087]], "relaxed_in": "r²SCAN+U+rVV10 (U = 1.7 eV on Mn)", "starting_structure": "a guess, made by putting other elements into another crystal's structure, and relaxing or resizing it with learned potentials"}, "ground_state": {"method": "r²SCAN+U+rVV10", "program": "dft", "energy_above_hull_meV_per_atom": 17, "band_gap_eV": 2.83, "magnetic_order": "antiferromagnetic"}, "notes_on_the_results": {"notes": ["The remaining notes are on the crystal's structure and ground state.", "The crystal's relaxation moved far from the starting structure.", "The crystal lies 17 meV per atom above another structure of this formula, one from the Materials Project in space group I4_1/a."]}, "run_times": {"this_property": ["HSE06 single point with band energies (40 atoms, 18 k-points, bands at 7 k-points, spin-polarised): 70 s on 32 vCPUs (AMD EPYC)."]}}